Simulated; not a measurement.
{"formula": "Bi4O5I2", "space_group": "P2_1", "property": "Bader charges", "method": {"name": "r²SCAN, with Bader's analysis of the density", "program": "our DFT code", "known_error": "In our tests on over 100 crystals, our DFT code's and VASP's mean charges of an element differed by 0.01 e in the median, and by about 0.3 e at most, in perchlorates, where our DFT code's match a calculation with all the electrons."}, "notes": ["Sites are numbered by element in the order of the structure's list, and are given only where an element's atoms differ by 0.05 e or more.", "A Bader charge is not an oxidation state: in a salt it's usually smaller, and in an alloy it also counts how the atoms share the space.", "Our own script averages the atoms' charges, and gives any maximum of the density on a bond between two like atoms of a non-metal or metalloid to those atoms.", "The values leave out spin–orbit coupling.", "The remaining notes are on the crystal's structure and ground state.", "With spin–orbit coupling a gap in r²SCAN is usually too narrow, so it needn't be nearer the real one than the gap without."], "caution": "The crystal's structure or ground state is in some doubt; see the notes after the results.", "values": {"mean_charges_e": {"Bi": 1.87, "O": -1.24, "I": -0.64}, "charges_of_unlike_sites_e": {"Bi1": 1.95, "Bi2": 1.93, "Bi3": 1.82, "Bi4": 1.86, "Bi5": 1.87, "Bi6": 1.82, "Bi7": 1.84, "Bi8": 1.83}, "mean_basin_volumes_Å3": {"Bi": 21.0, "O": 13.8, "I": 45.3}}, "structure": {"cell": {"a": 11.437, "b": 5.74, "c": 15.093, "beta": 100.44}, "sites": [["Bi", "2a", 0.0745, 0, 0.2132], ["Bi", "2a", 0.0891, 0.0294, 0.957], ["Bi", "2a", 0.1213, 0.9126, 0.7031], ["Bi", "2a", 0.233, 0.4294, 0.3617], ["Bi", "2a", 0.2293, 0.4679, 0.1126], ["Bi", "2a", 0.27, 0.4143, 0.8533], ["Bi", "2a", 0.4081, 0.9193, 0.296], ["Bi", "2a", 0.427, 0.917, 0.5398], ["O", "2a", 0.0556, 0.366, 0.2788], ["O", "2a", 0.0803, 0.7049, 0.0875], ["O", "2a", 0.0828, 0.2025, 0.0931], ["O", "2a", 0.1403, 0.1549, 0.8092], ["O", "2a", 0.1375, 0.655, 0.8043], ["O", "2a", 0.1809, 0.3802, 0.9638], ["O", "2a", 0.2566, 0.165, 0.2574], ["O", "2a", 0.2546, 0.6803, 0.2597], ["O", "2a", 0.4239, 0.1557, 0.4192], ["O", "2a", 0.4252, 0.6768, 0.4197], ["I", "2a", 0.1015, 0.8878, 0.4383], ["I", "2a", 0.2753, 0.41, 0.615], ["I", "2a", 0.3775, 0.8998, 0.0437], ["I", "2a", 0.445, 0.9119, 0.7776]], "relaxed_in": "r²SCAN", "starting_structure": "a measured one from the Crystallography Open Database"}, "ground_state": {"method": "r²SCAN", "program": "our DFT code", "energy_above_hull_meV_per_atom": 0, "magnetic_order": "none"}, "notes_on_the_results": {"notes": ["The remaining notes are on the crystal's structure and ground state.", "The ground state's band edges weren't searched for again with spin–orbit coupling, so its gap with that may be too wide.", "Without spin–orbit coupling, a wide gap in r²SCAN of an oxide of Bi is typically within about 10% of the measured edge of absorption."]}, "run_times": {"this_property": ["Our DFT code, r²SCAN single point with Bader charges (44 atoms, 48 k-points): 2.1 min on 16 vCPUs (Intel Xeon)."]}}